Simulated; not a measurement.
{"formula": "Rb2AuInI6", "space_group": "P1", "property": "Bader charges", "method": {"name": "r²SCAN+rVV10, with Bader's analysis of the density", "program": "our DFT code", "known_error": "In our tests on over 100 crystals, our DFT code's and VASP's mean charges of an element differed by 0.01 e in the median, and by about 0.3 e at most, in perchlorates, where our DFT code's match a calculation with all the electrons."}, "notes": ["Sites are numbered by element in the order of the structure's list, and are given only where an element's atoms differ by 0.05 e or more.", "A Bader charge is not an oxidation state: in a salt it's usually smaller, and in an alloy it also counts how the atoms share the space.", "Our own script averages the atoms' charges, and gives any maximum of the density on a bond between two like atoms of a non-metal or metalloid to those atoms.", "The values leave out spin–orbit coupling.", "The remaining notes are on the crystal's structure and ground state.", "In our tests on compounds of Rh, Ir, Pd, Pt or Au with oxygen or a halogen, the gap in r²SCAN+rVV10 was typically 30 to 50% narrower than HSE06's, which may itself be too wide.", "With spin–orbit coupling a gap in r²SCAN+rVV10 is usually too narrow, so it needn't be nearer the real one than the gap without."], "caution": "The crystal's structure or ground state is in some doubt; see the notes after the results.", "structure": {"cell": {"a": 7.749, "b": 8.599, "c": 8.255, "alpha": 62.17, "beta": 80.85, "gamma": 64.09}, "sites": [["Rb", "1a", 0, 0, 0], ["Rb", "1a", 0.3716, 0.1645, 0.371], ["Au", "1a", 0.4549, 0.4217, 0.8723], ["In", "1a", 0.7759, 0.4347, 0.3397], ["I", "1a", 0.42, 0.7578, 0.8002], ["I", "1a", 0.3903, 0.5937, 0.3701], ["I", "1a", 0.4962, 0.079, 0.9607], ["I", "1a", 0.8853, 1.0443, 0.4481], ["I", "1a", 0.9495, 0.4522, 0.5923], ["I", "1a", 0.9664, 0.5516, 0.0288]], "relaxed_in": "r²SCAN+rVV10", "starting_structure": "a calculated one from the Alexandria database"}, "values": {"mean_charges_e": {"Rb": 0.84, "Au": -0.09, "In": 1.13, "I": -0.46}, "charges_of_unlike_sites_e": {"I1": -0.38, "I2": -0.46, "I3": -0.39, "I4": -0.54, "I5": -0.5, "I6": -0.46}, "mean_basin_volumes_Å3": {"Rb": 31.1, "Au": 34.4, "In": 21.5, "I": 52.6}}, "ground_state": {"method": "r²SCAN+rVV10", "program": "our DFT code", "energy_above_hull_meV_per_atom": 47, "magnetic_order": "none"}, "notes_on_the_results": {"notes": ["The remaining notes are on the crystal's structure and ground state.", "The crystal's relaxation moved far from the starting structure."]}, "run_times": {"this_property": ["Our DFT code, r²SCAN+rVV10 single point with Bader charges (10 atoms, 100 k-points): 32 s on 16 vCPUs (Intel Xeon)."]}}